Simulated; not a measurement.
{"formula": "CoAl3", "space_group": "Cmcm", "property": "magnetic ground state among collinear orders", "method": {"name": "r²SCAN", "program": "dft", "known_error": "On metals of V to Ni other than oxides and halides in our tests, it told rightly whether a magnet has a net moment or is an antiferromagnet in 82 of 96, made strong magnets' net moments 14% too large on average, and gave moments to 13 of 22 that have no magnetic order. Its competing phases and elements may have used any of our builds. Put on one zero, their energies agreed within 0.13 meV per atom in nine of ten, but about one magnetic run in fifty ended in another state."}, "notes": ["The moments are spins alone, and a site's is that within a sphere whose radius is about 0.4 of its atom's shortest bond.", "r²SCAN puts the magnetic metals Cr, Fe and Co too low in energy beside many of their compounds, so one that has been made can seem unstable, most of all where that element is among its competing phases.", "Plain r²SCAN's moments in the antiferromagnetic metals that we tested were about right where the measured ones are large, but 1 to 2 μB too high where those are about 2 μB or less. Plain r²SCAN also gives moments, small or large, to many metals that have no magnetic order."], "caution": "Some of these results are doubtful; see the notes after them.", "structure": {"cell": {"a": 2.92, "b": 9.253, "c": 8.071}, "sites": [["Co", "4c", 0, 0.2407, 0.25], ["Al", "4c", 0, 0.9549, 0.25], ["Al", "8f", 0, 0.3619, 0.5412]], "relaxed_in": "r²SCAN", "starting_structure": "a calculated one from the Alexandria database"}, "values": {"magnetic_order": "antiferromagnetic", "kind_of_order_is_decided_in_this_method": true, "net_moment_μB_per_formula_unit": 0.0, "site_moments_μB": {"Co": [0.5, -0.5]}, "list_of_orders": [{"order": "the ground state's order (spins opposed in all of the Co–Co pairs at 4.30 Å and none at 4.85 Å)", "energy_meV_per_magnetic_atom": -11.3}, {"order": "spins opposed in none of the Co–Co pairs at 4.30 Å and all at 4.85 Å", "energy_meV_per_magnetic_atom": -7.7}, {"order": "spins opposed in all of the Co–Co pairs at 4.30 Å and all at 4.85 Å (0.4 μB on Co)", "energy_meV_per_magnetic_atom": -1.1}, {"order": "parallel spins", "energy_meV_per_magnetic_atom": 0}]}, "ground_state": {"method": "r²SCAN", "program": "dft", "energy_above_hull_meV_per_atom": 39}, "notes_on_the_results": {"notes": ["By their coarse meshes of k-points, the list's energies can be several meV off.", "The crystal lies 39 meV per atom above another structure of this formula, one built by analogy with a form of IrAl₃, in space group P6_3/mmc.", "Spins are parallel out to 2.92 Å, and opposed in all of the Co–Co pairs at 4.29 Å and in none at 4.85 Å. The spins form alternating (001) layers, 4.0 Å apart.", "This is the lowest state found from 12 collinear starts. The list's distances and energies, per Co, are from rougher runs with fewer k-points, on the structure relaxed from parallel spins. With the two compared states relaxed and with the full k-points, this state lies 8.3 meV per Co below parallel spins. The list leaves out further states, from +0.1 up."]}}